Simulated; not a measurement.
{"formula": "Li4Ca(BO3)2", "space_group": "Pnnm", "property": "infrared spectrum", "method": {"name": "r²SCAN, from the harmonic vibrations at Γ and the Born charges", "program": "dft", "known_error": "In our tests of r²SCAN on 200 measured infrared and Raman lines of 41 crystals, half of the frequencies were within 1.6% and nine in ten within 7%, soft ones worst, but no intensity was compared with a measurement."}, "notes": ["By symmetry, the optical modes are 12Ag + 12B1g + 6B2g + 6B3g, seen in Raman spectra alone; 6B1u + 13B2u + 13B3u, seen in infrared spectra alone; and 7Au, seen in neither.", "Only a few kinds of bond are examined in naming a mode's motion, so it may also stretch others.", "The lines are at their harmonic, transverse frequencies. Stability away from Γ wasn't calculated. Intensities are areas, averaged over directions and for a mole of the formula as it's written. A relative one has the largest as 100, and is null where symmetry forbids the line. Brackets give the direction of the field that is absorbed. Only the main shares of the kinetic energy are given.", "The remaining notes are on the crystal's structure and ground state.", "The gap in r²SCAN is typically 20 to 30% too narrow, by our tests."], "caution": "Some of these results are doubtful; see the notes after them.", "values": {"infrared_active_lines": 32, "strongest_line_cm-1": 1232, "its_intensity_km_per_mol": 1742, "total_intensity_km_per_mol": 8048, "highest_polar_longitudinal_frequency_cm-1": 1394, "lines": [{"frequency_cm-1": 94, "symmetry": "B2u (∥ b)", "relative_intensity": 7, "raman_active": false, "kinetic_energy": "Ca 45%, O 31%, Li 22%"}, {"frequency_cm-1": 101, "symmetry": "Au", "relative_intensity": null, "raman_active": false, "kinetic_energy": "O 65%, Li 19%, Ca 16%", "motion": "turns BO₃ groups"}, {"frequency_cm-1": 125, "symmetry": "Au", "relative_intensity": null, "raman_active": false, "kinetic_energy": "O 52%, Ca 39%"}, {"frequency_cm-1": 133, "symmetry": "Ag", "relative_intensity": null, "raman_active": true, "kinetic_energy": "O 74%", "motion": "shifts BO₃ groups"}, {"frequency_cm-1": 135, "symmetry": "B3g", "relative_intensity": null, "raman_active": true, "kinetic_energy": "O 77%, Li 22%", "motion": "turns BO₃ groups"}, {"frequency_cm-1": 138, "symmetry": "B2g", "relative_intensity": null, "raman_active": true, "kinetic_energy": "O 70%, Li 18%", "motion": "shifts BO₃ groups"}, {"frequency_cm-1": 160, "symmetry": "B3u (∥ a)", "relative_intensity": 11, "raman_active": false, "kinetic_energy": "Li 37%, Ca 32%, O 30%"}, {"frequency_cm-1": 180, "symmetry": "B3u (∥ a)", "relative_intensity": 1, "raman_active": false, "kinetic_energy": "O 62%, Ca 29%"}, {"frequency_cm-1": 185, "symmetry": "B1u (∥ c)", "relative_intensity": 1, "raman_active": false, "kinetic_energy": "O 48%, Ca 43%"}, {"frequency_cm-1": 198, "symmetry": "Ag", "relative_intensity": null, "raman_active": true, "kinetic_energy": "O 68%, Li 19%", "motion": "shifts BO₃ groups"}, {"frequency_cm-1": 209, "symmetry": "B3g", "relative_intensity": null, "raman_active": true, "kinetic_energy": "O 79%, B 16%", "motion": "shifts BO₃ groups"}, {"frequency_cm-1": 217, "symmetry": "Ag", "relative_intensity": null, "raman_active": true, "kinetic_energy": "O 55%, Li 42%"}, {"frequency_cm-1": 218, "symmetry": "B2g", "relative_intensity": null, "raman_active": true, "kinetic_energy": "O 90%", "motion": "turns BO₃ groups"}, {"frequency_cm-1": 218, "symmetry": "B3u (∥ a)", "relative_intensity": 11, "raman_active": false, "kinetic_energy": "Ca 53%, O 29%"}, {"frequency_cm-1": 219, "symmetry": "B2u (∥ b)", "relative_intensity": 0, "raman_active": false, "kinetic_energy": "Ca 64%, Li 21%"}, {"frequency_cm-1": 222, "symmetry": "B1g", "relative_intensity": null, "raman_active": true, "kinetic_energy": "O 52%, Li 40%"}, {"frequency_cm-1": 223, "symmetry": "Au", "relative_intensity": null, "raman_active": false, "kinetic_energy": "O 74%, B 16%", "motion": "shifts BO₃ groups"}, {"frequency_cm-1": 241, "symmetry": "B1g", "relative_intensity": null, "raman_active": true, "kinetic_energy": "O 54%, Li 38%"}, {"frequency_cm-1": 246, "symmetry": "B1u (∥ c)", "relative_intensity": 3, "raman_active": false, "kinetic_energy": "O 92%", "motion": "turns BO₃ groups"}, {"frequency_cm-1": 246, "symmetry": "B2u (∥ b)", "relative_intensity": 1, "raman_active": false, "kinetic_energy": "O 74%", "motion": "shifts BO₃ groups"}, {"frequency_cm-1": 273, "symmetry": "B1g", "relative_intensity": null, "raman_active": true, "kinetic_energy": "O 78%", "motion": "shifts BO₃ groups"}, {"frequency_cm-1": 287, "symmetry": "B3g", "relative_intensity": null, "raman_active": true, "kinetic_energy": "O 96%", "motion": "turns BO₃ groups"}, {"frequency_cm-1": 293, "symmetry": "B2g", "relative_intensity": null, "raman_active": true, "kinetic_energy": "O 93%", "motion": "turns BO₃ groups"}, {"frequency_cm-1": 308, "symmetry": "B2u (∥ b)", "relative_intensity": 5, "raman_active": false, "kinetic_energy": "O 59%, Ca 34%"}, {"frequency_cm-1": 309, "symmetry": "B3u (∥ a)", "relative_intensity": 2, "raman_active": false, "kinetic_energy": "Li 57%, Ca 36%"}, {"frequency_cm-1": 314, "symmetry": "Ag", "relative_intensity": null, "raman_active": true, "kinetic_energy": "Li 56%, O 41%"}, {"frequency_cm-1": 320, "symmetry": "Au", "relative_intensity": null, "raman_active": false, "kinetic_energy": "O 55%, Ca 40%"}, {"frequency_cm-1": 322, "symmetry": "B3u (∥ a)", "relative_intensity": 10, "raman_active": false, "kinetic_energy": "O 60%, Ca 18%"}, {"frequency_cm-1": 323, "symmetry": "B1u (∥ c)", "relative_intensity": 16, "raman_active": false, "kinetic_energy": "O 62%, Ca 35%"}, {"frequency_cm-1": 344, "symmetry": "B2u (∥ b)", "relative_intensity": 6, "raman_active": false, "kinetic_energy": "Li 51%, Ca 28%, O 18%"}, {"frequency_cm-1": 359, "symmetry": "B3g", "relative_intensity": null, "raman_active": true, "kinetic_energy": "Li 91%"}, {"frequency_cm-1": 364, "symmetry": "B2g", "relative_intensity": null, "raman_active": true, "kinetic_energy": "Li 88%"}, {"frequency_cm-1": 378, "symmetry": "B1u (∥ c)", "relative_intensity": 19, "raman_active": false, "kinetic_energy": "Li 86%"}, {"frequency_cm-1": 381, "symmetry": "B1g", "relative_intensity": null, "raman_active": true, "kinetic_energy": "O 59%, Li 28%"}, {"frequency_cm-1": 382, "symmetry": "Au", "relative_intensity": null, "raman_active": false, "kinetic_energy": "Li 86%"}, {"frequency_cm-1": 394, "symmetry": "B2u (∥ b)", "relative_intensity": 18, "raman_active": false, "kinetic_energy": "Li 85%"}, {"frequency_cm-1": 416, "symmetry": "B3u (∥ a)", "relative_intensity": 0, "raman_active": false, "kinetic_energy": "Li 82%"}, {"frequency_cm-1": 430, "symmetry": "B1g", "relative_intensity": null, "raman_active": true, "kinetic_energy": "Li 92%"}, {"frequency_cm-1": 435, "symmetry": "Ag", "relative_intensity": null, "raman_active": true, "kinetic_energy": "Li 88%"}, {"frequency_cm-1": 442, "symmetry": "B1g", "relative_intensity": null, "raman_active": true, "kinetic_energy": "Li 87%"}, {"frequency_cm-1": 453, "symmetry": "B2u (∥ b)", "relative_intensity": 24, "raman_active": false, "kinetic_energy": "Li 81%, O 17%"}, {"frequency_cm-1": 458, "symmetry": "Ag", "relative_intensity": null, "raman_active": true, "kinetic_energy": "Li 89%"}, {"frequency_cm-1": 486, "symmetry": "B3u (∥ a)", "relative_intensity": 3, "raman_active": false, "kinetic_energy": "Li 83%"}, {"frequency_cm-1": 525, "symmetry": "B2g", "relative_intensity": null, "raman_active": true, "kinetic_energy": "Li 82%"}, {"frequency_cm-1": 525, "symmetry": "B1u (∥ c)", "relative_intensity": 13, "raman_active": false, "kinetic_energy": "Li 83%"}, {"frequency_cm-1": 530, "symmetry": "B3u (∥ a)", "relative_intensity": 39, "raman_active": false, "kinetic_energy": "Li 78%, O 21%"}, {"frequency_cm-1": 533, "symmetry": "Au", "relative_intensity": null, "raman_active": false, "kinetic_energy": "Li 81%, O 18%"}, {"frequency_cm-1": 534, "symmetry": "B3g", "relative_intensity": null, "raman_active": true, "kinetic_energy": "Li 81%, O 18%"}, {"frequency_cm-1": 537, "symmetry": "Ag", "relative_intensity": null, "raman_active": true, "kinetic_energy": "Li 81%, O 19%"}, {"frequency_cm-1": 540, "symmetry": "B2u (∥ b)", "relative_intensity": 9, "raman_active": false, "kinetic_energy": "Li 78%, O 19%"}, {"frequency_cm-1": 565, "symmetry": "B1g", "relative_intensity": null, "raman_active": true, "kinetic_energy": "Li 70%, O 25%"}, {"frequency_cm-1": 599, "symmetry": "B1g", "relative_intensity": null, "raman_active": true, "kinetic_energy": "O 83%", "motion": "bends BO₃ groups"}, {"frequency_cm-1": 604, "symmetry": "B3u (∥ a)", "relative_intensity": 1, "raman_active": false, "kinetic_energy": "O 88%", "motion": "bends BO₃ groups"}, {"frequency_cm-1": 613, "symmetry": "B2u (∥ b)", "relative_intensity": 0, "raman_active": false, "kinetic_energy": "O 88%", "motion": "bends BO₃ groups"}, {"frequency_cm-1": 615, "symmetry": "Ag", "relative_intensity": null, "raman_active": true, "kinetic_energy": "O 87%", "motion": "bends BO₃ groups"}, {"frequency_cm-1": 633, "symmetry": "B1g", "relative_intensity": null, "raman_active": true, "kinetic_energy": "O 80%, Li 18%", "motion": "bends BO₃ groups"}, {"frequency_cm-1": 644, "symmetry": "Ag", "relative_intensity": null, "raman_active": true, "kinetic_energy": "O 84%", "motion": "bends BO₃ groups"}, {"frequency_cm-1": 647, "symmetry": "B3u (∥ a)", "relative_intensity": 0, "raman_active": false, "kinetic_energy": "O 80%", "motion": "bends BO₃ groups"}, {"frequency_cm-1": 651, "symmetry": "B2u (∥ b)", "relative_intensity": 0, "raman_active": false, "kinetic_energy": "O 73%, Li 21%", "motion": "bends BO₃ groups"}, {"frequency_cm-1": 745, "symmetry": "B2g", "relative_intensity": null, "raman_active": true, "kinetic_energy": "B 77%, O 22%", "motion": "bends BO₃ groups"}, {"frequency_cm-1": 745, "symmetry": "Au", "relative_intensity": null, "raman_active": false, "kinetic_energy": "B 78%, O 22%", "motion": "bends BO₃ groups"}, {"frequency_cm-1": 745, "symmetry": "B1u (∥ c)", "relative_intensity": 20, "raman_active": false, "kinetic_energy": "B 78%, O 22%", "motion": "bends BO₃ groups"}, {"frequency_cm-1": 746, "symmetry": "B3g", "relative_intensity": null, "raman_active": true, "kinetic_energy": "B 78%, O 22%", "motion": "bends BO₃ groups"}, {"frequency_cm-1": 926, "symmetry": "Ag", "relative_intensity": null, "raman_active": true, "kinetic_energy": "O 100%", "motion": "stretches B–O symmetrically"}, {"frequency_cm-1": 928, "symmetry": "B2u (∥ b)", "relative_intensity": 0, "raman_active": false, "kinetic_energy": "O 98%", "motion": "stretches B–O symmetrically"}, {"frequency_cm-1": 932, "symmetry": "B3u (∥ a)", "relative_intensity": 0, "raman_active": false, "kinetic_energy": "O 98%", "motion": "stretches B–O symmetrically"}, {"frequency_cm-1": 935, "symmetry": "B1g", "relative_intensity": null, "raman_active": true, "kinetic_energy": "O 98%", "motion": "stretches B–O symmetrically"}, {"frequency_cm-1": 1221, "symmetry": "Ag", "relative_intensity": null, "raman_active": true, "kinetic_energy": "B 74%, O 26%", "motion": "stretches B–O antisymmetrically"}, {"frequency_cm-1": 1224, "symmetry": "B2u (∥ b)", "relative_intensity": 89, "raman_active": false, "kinetic_energy": "B 75%, O 24%", "motion": "stretches B–O antisymmetrically"}, {"frequency_cm-1": 1232, "symmetry": "B3u (∥ a)", "relative_intensity": 100, "raman_active": false, "kinetic_energy": "B 74%, O 25%", "motion": "stretches B–O antisymmetrically"}, {"frequency_cm-1": 1286, "symmetry": "B3u (∥ a)", "relative_intensity": 22, "raman_active": false, "kinetic_energy": "B 75%, O 24%", "motion": "stretches B–O antisymmetrically"}, {"frequency_cm-1": 1305, "symmetry": "Ag", "relative_intensity": null, "raman_active": true, "kinetic_energy": "B 73%, O 25%", "motion": "stretches B–O antisymmetrically"}, {"frequency_cm-1": 1330, "symmetry": "B2u (∥ b)", "relative_intensity": 26, "raman_active": false, "kinetic_energy": "B 75%, O 24%", "motion": "stretches B–O antisymmetrically"}, {"frequency_cm-1": 1346, "symmetry": "B1g", "relative_intensity": null, "raman_active": true, "kinetic_energy": "B 71%, O 28%", "motion": "stretches B–O antisymmetrically"}, {"frequency_cm-1": 1393, "symmetry": "B1g", "relative_intensity": null, "raman_active": true, "kinetic_energy": "B 72%, O 27%", "motion": "stretches B–O antisymmetrically"}]}, "structure": {"cell": {"a": 8.055, "b": 9.211, "c": 3.464}, "sites": [["Li", "4g", 0.169, 0.4523, 0], ["Li", "4g", 0.4854, 0.8019, 0], ["Ca", "2a", 0, 0, 0], ["B", "4g", 0.2274, 0.7098, 0], ["O", "4g", 0.0711, 0.6499, 0], ["O", "4g", 0.2526, 0.8584, 0], ["O", "4g", 0.3647, 0.6188, 0]], "relaxed_in": "r²SCAN", "starting_structure": "a calculated one from the Materials Project"}, "ground_state": {"method": "r²SCAN", "program": "dft", "energy_above_hull_meV_per_atom": 0, "magnetic_order": "none"}, "notes_on_the_results": {"notes": ["The second strongest line, at 1224 cm⁻¹, is 89% as strong as the strongest, so a small error could make them change places.", "The Born charges, as means over directions and each element's atoms, are 1.00 for Li, 2.39 for Ca, 1.88 for B and −1.69 for O. A line's dipole needn't follow from the mean Born charges, since their principal values run from 0.49 to 2.75 for B and from −2.61 to −1.12 for O."]}, "run_times": {"this_property": ["r²SCAN DFPT Γ-point phonons, permittivity and Born charges with their ground state (26 atoms, 40 k-points, further k-points of its own for the field's response): 39 s on 16 vCPUs (AMD EPYC)."]}}